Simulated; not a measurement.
{"formula": "BaMg2(BO3)2", "space_group": "P-1", "property": "large polarons", "method": {"name": "r²SCAN, by Fröhlich's model and Feynman's solution of it, from the band masses, the Born charges and the vibrations at Γ", "program": "dft", "known_error": "In our tests on six simple semiconductors and halides, the electrons' coupling lay within 20% of the value that follows from measurements in five (listed by Devreese, arXiv:cond-mat/0004497) and was half of it in CuCl (whose measured phonon we took from memory), and holes, edges of d or f bands and compounds of Pb, Bi or Po weren't tested."}, "notes": ["Masses are in electron masses, at the polar phonons' energy from each band edge, and α is the Fröhlich coupling. The model leaves out short-range forces, which can trap a carrier whatever its α.", "Here k is in the reciprocal vectors of the cell that is given.", "The remaining notes are on the crystal's structure and ground state.", "The gap in r²SCAN is typically 20 to 30% too narrow, by our tests."], "caution": "Some of these results are doubtful; see the notes after them.", "structure": {"cell": {"a": 4.975, "b": 5.183, "c": 6.91, "alpha": 86.47, "beta": 73.28, "gamma": 62.34}, "sites": [["Ba", "1a", 0, 0, 0], ["Mg", "2i", 0.4243, 0.3219, 0.6433], ["B", "2i", 0.2685, 0.3068, 0.2723], ["O", "2i", 0.0225, 0.535, 0.2233], ["O", "2i", 0.3368, 0.022, 0.2404], ["O", "2i", 0.478, 0.3542, 0.3465]], "relaxed_in": "r²SCAN", "starting_structure": "a calculated one from the Alexandria database"}, "values": {"electron_frohlich_coupling": 3.75, "electron_polaron_binding_meV": 169, "electron_polaron_mass_m_e": 1.2, "hole_frohlich_coupling": null, "hole_polaron_binding_meV": null, "hole_polaron_mass_m_e": null, "mean_longitudinal_polar_phonon_meV": 43}, "ground_state": {"method": "r²SCAN", "program": "dft", "energy_above_hull_meV_per_atom": 71, "magnetic_order": "none"}, "notes_on_the_results": {"notes": ["ε∞ is 2.61 and ε₀ is 8.72, and 1/ε∞ − 1/ε₀, as a mean over directions, is 0.265. The longitudinal polar modes that screen most lie between 14 and 167 meV. One mean stands for them only roughly.", "Electrons, at Γ: the conductivity mass is 0.51, and α uses ⟨√m⟩² = 0.52. Summed over the polar modes, α is 3.75, and with a mean phonon of 43 meV the length √(ħ/2mω) is 13.1 Å. The polaron is bound by 169 meV, and its mass is 1.2.", "Holes, at the zone-boundary point k = (0, 0, 0.5): the conductivity mass is 4.7, and α uses ⟨√m⟩² = 6.0. Summed over the polar modes, α is 12.94, and with a mean phonon of 42 meV the length √(ħ/2mω) is 3.9 Å. The polaron is bound by 871 meV, and its mass is 5800. With the band's anisotropy, the coupling is taken to add to the polaron's mass as α = 16.53 would in a round band. By direction and band, the masses run from about 2.2 to 23 or more, so one mass stands for them only roughly. The polaron's binding and mass are unsure, since so strongly coupled a carrier may well trap itself and hop, which a large polaron's model doesn't describe. None of these numbers for the holes counts as a value, since in r²SCAN another valley at the zone-boundary point k = (0.5, 0, 0), or a flat stretch of the band, lies within 0.05 eV of their edge, and the model leaves that out."]}, "run_times": {"this_property": ["r²SCAN DFPT Γ-point phonons, permittivity and Born charges with their ground state (11 atoms, 75 k-points, further k-points of its own for the field's response): 14 s on 16 vCPUs (AMD EPYC).", "r²SCAN single point with band energies, 2 runs (11 atoms, 75 k-points, bands at 189 k-points): 4 to 5 s each on 16 vCPUs (AMD EPYC).", "r²SCAN single point with band energies, 3 runs (11 atoms, 75 k-points, bands at 29 k-points): 11 to 18 s each on 4 vCPUs, summing to 41 s.", "Together these used 8.9 vCPU-minutes."]}}